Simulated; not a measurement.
{"formula": "Rb3La2PuTe6", "space_group": "C2/m", "property": "refractive index and optical absorption", "method": {"name": "r²SCAN+rVV10 by independent particles, moved to HSE06's gap, without excitons, local fields, phonons or spin–orbit coupling", "program": "dft", "known_error": "We have no test on magnets, and in our tests on 54 other crystals with direct gaps over 1.2 eV, it missed the refractive index measured below the gap by 3% on average."}, "notes": ["Spin–orbit coupling, which is left out, splits a partly filled f shell, and may change the gap and this spectrum markedly.", "The onsets share the error of HSE06's gap. We have no test on such magnets, and in our tests on four magnetic dioxides of actinides HSE06 missed the measured gap by 0.3 eV on average.", "Coordinates of k are in the reciprocal axes of the conventional cell.", "The remaining notes are on the crystal's structure and ground state.", "A partly filled 5f shell has several states in r²SCAN, and a calculation can end in one that is up to 0.1 eV per atom above the lowest, with another gap and another ranking of the magnetic orders.", "With moments on an open 5f shell, the gap in r²SCAN+rVV10 was typically one to two thirds of HSE06's in our tests, both without spin–orbit coupling, which may narrow them.", "r²SCAN+rVV10 can choose the wrong magnetic order, or give one to a crystal that really has none."], "caution": "The crystal's structure or ground state is in some doubt; see the notes after the results.", "values": {"refractive_index_at_long_wavelengths": 2.3, "electronic_permittivity": 5.28, "refractive_index_at_589_nm": 2.47, "refractive_index_at_589_nm_by_polarisation": {"perpendicular to the ab plane": 2.31, "along b": 2.54, "along a": 2.54}, "birefringence_at_long_wavelengths": 0.151, "birefringence_at_589_nm": 0.23, "abbe_number": null, "onset_of_direct_absorption_at_1_per_μm_eV": 2.42, "onset_above_band_gap_eV": 0.47, "onset_of_direct_absorption_at_10_per_μm_eV": 3.48, "direct_absorption_at_589_nm_per_μm": 0, "efficiency_of_an_ideal_solar_cell_0.5_μm_thick_by_direct_absorption_percent": 9.3}, "structure": {"cell": {"a": 8.121, "b": 14.015, "c": 8.823, "beta": 107.84}, "sites": [["Rb", "2a", 0, 0, 0], ["Rb", "4g", 0, 0.3314, 0], ["La", "4h", 0, 0.1664, 0.5], ["Pu", "2d", 0, 0.5, 0.5], ["Te", "4i", 0.242, 0, 0.7087], ["Te", "8j", 0.2329, 0.3364, 0.7077]], "relaxed_in": "r²SCAN+rVV10", "starting_structure": "a calculated one from the Alexandria database"}, "ground_state": {"method": "r²SCAN+rVV10", "program": "dft", "energy_above_hull_meV_per_atom": 0, "magnetic_order": "ferromagnetic", "kind_of_order_is_decided_in_this_method": false}, "notes_on_the_results": {"notes": ["Every transition is moved up by 1.26 eV, which makes the least direct gap 2.23 eV, as in HSE06. The band gap in HSE06 is 1.95 eV, and without phonons nothing is absorbed between the two.", "The transition across r²SCAN+rVV10's least direct gap, at the zone-boundary point k = (0, 1, 0), is forbidden or nearly so: its Kane energy 2|p|²/m is under 0.01 eV. The first transition at that point whose mean Kane energy is 1 eV or more lies 1.58 eV higher.", "Some polarisation reaches 1 per μm at 2.39 eV, and at 2.95 eV all of them do, a spread of 0.56 eV. The first polarisation lies along b and the last nearly perpendicular to the ab plane, 90° apart. In between, the strongest absorption falls back to 0.48 per μm, at 2.60 eV.", "Up to 9 eV, the mean ε₂, smoothed by 0.1 eV, has peaks of 6.4 at 4.3 eV and 8.6 at 6.6 eV.", "The mean index rises by 0.0967 from 656 to 486 nm, for an Abbe number of 15.2, which doesn't count, since the crystal absorbs at or near those wavelengths.", "Sunlight (AM1.5G) offers 15.7 mA/cm² above the band gap of 1.95 eV, of which a film 500 nm thick on a mirror, with no reflection at its front, absorbs 6.2 by direct transitions. With only the radiative loss of a perfect absorber with that gap, a film's efficiency would be 9.3%. That is as uncertain as the absorption near the edge.", "The shift exceeds the gap that it corrects, so the strength of the absorption near the edge is uncertain. Where that absorption is strong, the index is uncertain too, even at long wavelengths. In a magnet one shift for all transitions is crude, and those within an ion's own shell, which colour many such crystals, are missing. With Pu, spin–orbit coupling could lower the edge by anything from almost nothing to about 1.2 eV, and no value from this spectrum is corrected for that. If p, d or f levels of Pu and Te form a band edge, spin–orbit coupling mixes them, which can brighten a weak or forbidden transition, though not one that parity forbids, and can shrink the spread between polarisations. r²SCAN+rVV10 misplaces the f levels of La and Pu, so the transitions from or to them are unreliable.", "The remaining notes are on the crystal's structure and ground state.", "The ground state's moments on plutonium are the spins alone, without the orbital moments that spin–orbit coupling brings. The real moments on plutonium, and their order, may be quite different, or they may vanish.", "The magnetic order is undecided, since the lowest states are too close to rank with confidence. The spins lie 8.1 Å or more apart and hardly couple, so they would be paramagnetic at all but the lowest temperatures.", "The gap depends on the order: in r²SCAN+rVV10 and on the same k-points, another state, with opposed spins and no net moment, has a gap that is 0.10 eV wider."]}, "run_times": {"this_property": ["HSE06 single point with band energies (12 atoms, 3×3×3 k-mesh, bands at 7 k-points, spin-polarised): 25 min on 16 vCPUs (Intel Xeon).", "HSE06 single point with band energies (12 atoms, 3×3×3 k-mesh, bands at 7 k-points, spin-polarised): 12 min on 32 vCPUs (Intel Xeon).", "PBEsol+U single point, 2 runs (12 atoms, 6 k-points, spin-polarised): 19 to 66 s each on 4 vCPUs (Intel Xeon).", "PBEsol+U search for the lowest filling of the orbitals (12 atoms, 6 k-points, spin-polarised, light settings): 1.9 min on 4 vCPUs (Intel Xeon).", "r²SCAN+rVV10 single point with independent-particle optics, 2 runs (12 atoms, 96 k-points, spin-polarised): 3.4 min (1 k-point for the optics, 58 empty bands) and 24 min (116 empty bands, k·p interpolation between the k-points) on 16 vCPUs (Intel Xeon).", "Together these used 20 vCPU-hours."]}}